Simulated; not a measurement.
{"molecule": "Mn(CO)3", "what": "How tricarbonylmanganese ionises, takes up an electron and breaks into ions, in the gas", "formula": "C3MnO3", "ligands": {"CO": "carbonyl"}, "about": "Each species is calculated as one molecule in vacuum, in its lowest form found. Molecules are chosen to fill series, and some have never been made.", "series": ["The ions of M(CO)3, in the gas", "The ions of Mn(CO)ₙ, in the gas", "Ions by the loss of CO from M(CO)3, in the gas", "Ions by the loss of CO from Mn(CO)ₙ, in the gas"], "method": {"program": "PySCF 2.15.1, with density fitting. Our own code converges most of its orbitals, by direct minimisation, moves the atoms, and does some of its sums in a faster order.", "structures": "Relaxed in ωB97X-D3(BJ) and def2-TZVP (def2-SVP on C and H past 12 atoms), with core potentials beyond Kr, and with diffuse s and p functions for an anion. Differences of its forces gave the harmonic vibrations. Hirshfeld's charges and spins rest on spherical, spin-restricted Hartree–Fock atoms in their ground configurations, with fractional fillings.", "search": "A neutral's shapes, conformers and spins were searched with the learned potential OrbMol-v2, and then with DFT. Each ion was relaxed in its likely spins, first in def2-SVP, from the neutral's structure, from forms that the potential proposed and, with up to 8 atoms, from stretched and bent ones. It's the lowest form that any start reached, even if its bonds changed. Other isomers weren't searched for, and may lie lower.", "energies": "Differences of single points on those structures, with all electrons and scalar relativity (X2C), in x2c-TZVPPall with diffuse s, p and d functions (on H, x2c-TZVPall with a diffuse s). Each electronic state is the lowest found in ωB97X-D3(BJ), and the other methods start from it. Open shells are unrestricted, and so is a singlet where that was found to lower it. The main method is ωB97M-V, whose VV10 term is added after convergence, and B2GP-PLYP is a double hybrid. Each species has the spin that is lowest in ωB97M-V, unless all three other functionals put another lower. PBE0, and r²SCAN more so, tend to spread a hole or an extra electron too widely, which makes such ions too stable. An anion counts only if it holds its electron, in ωB97M-V and at its own structure, since the energy of one that doesn't depends on the basis.", "CCSD(T)": "On BHandHLYP's determinant of the same state, in x2c-QZVPPall with diffuse s to f functions (on H, x2c-TZVPPall with diffuse s and p). The empty orbitals are cut to the natural ones with fillings over about 10⁻⁴, and MP2 adds the rest. The valence is correlated, with the outer core of groups 1 to 12 and the filled d shell of groups 13 and 14. It isn't extrapolated to a complete basis.", "shared_terms": "Every method's value includes the same spin–orbit shift, from two-component X2C with Boettger's screening, in a split-valence basis, with 30% exact and 70% non-collinear Slater exchange, whose spin part is scaled where a transition metal's spin would otherwise change. In tests that scaling itself lowered a state by up to 0.14 eV (2% of an ionisation energy), and which states had it isn't recorded. The shift can also miss much of a degenerate level's lowering, which matters most in small radicals of heavy metals. Adiabatic values and thresholds are for 0 K, with the same unscaled zero-point energies. Vertical ones have none. An affinity is positive where the anion lies below the neutral.", "neutrals_whose_search_was_refined_in_PBE0-D3(BJ)_in_dft": ["Mn(CO)3", "CO"]}, "checks_against_measurements": ["On 24 measured vertical ionisation energies of transition metals' compounds (d⁰ and d¹⁰ halides and oxides, metallocenes and two carbonyls), ωB97M-V is off by a mean of 0.22 eV (2.3%), which passes the limit of 5% that was set beforehand, as do its trends. It had no case like this one, so this counts as unchecked.", "On 23 measured adiabatic ionisation energies of transition metals' compounds (small oxides, carbonyls, Cp compounds and three monofluorides), ωB97M-V is off by a mean of 0.22 eV (2.9%), which passes the limit of 5% that was set beforehand, as do its trends. Its mean signed error is -1.8%, and its largest is 0.68 eV. Its differences between related molecules are 16% off, and 37 of the 38 that are clearly not zero have the right sign. The other methods' mean errors are PBE0-D3(BJ) 2.4% on 23, r²SCAN-D4 2.7% on 23, B2GP-PLYP-D3(BJ) 7.1% on 23, CCSD(T) 1.7% on 14.", "On 36 measured adiabatic electron affinities of transition metals' compounds (mostly oxides and carbonyls, with only two halides), ωB97M-V is off by a mean of 0.20 eV (9.8%), which passes the limit of 12% that was set beforehand, as do its trends. It had no case like this one, so this counts as unchecked.", "On 14 measured vertical detachment energies (two thirds of them of metal halides' closed-shell anions), ωB97M-V is off by a mean of 0.13 eV (2.7%), but that is too few to judge. It gave no value for 1 more. Its mean signed error is -2.0%, and its largest is 0.22 eV. Its differences between related molecules are 17% off, and 5 of the 5 that are clearly not zero have the right sign. The other methods' mean errors are PBE0-D3(BJ) 11.1% on 14, r²SCAN-D4 15.0% on 14, B2GP-PLYP-D3(BJ) 5.4% on 14, CCSD(T) 1.2% on 14.", "On 16 measured thresholds of dissociative ionisation (of halomethanes, three hydrides and three carbonyls), ωB97M-V is off by a mean of 0.25 eV (2.1%), which passes the limit of 3% that was set beforehand, as do its trends. It had no case like this one, so this counts as unchecked.", "Vertical affinities and the other thresholds have no check of their own."], "check_of_the_search": "120 of these molecules, of up to 25 atoms, were drawn at random and calculated again from other starts, with twice the search. Of 63 main-group ones, 59 kept their ionisation energies and adiabatic affinity within 0.05 eV (about 0.5% of an ionisation energy), and in 1 a value changed by over 0.2 eV or only one search found the ion. Of 57 with a transition metal, 54 kept their ionisation energies and adiabatic affinity within 0.05 eV (about 0.5% of an ionisation energy), and in none a value changed by over 0.2 eV or only one search found the ion.", "check_in_a_second_code": "Psi4 1.11 repeated ωB97M-V's single points for 56 small molecules drawn at random, from its own first guess and with no search for the electronic state. Of 99 adiabatic ionisation energies and affinities, 88 agree within 0.02 eV (about 0.2% of an ionisation energy, or 1% of an affinity), and 9 differ by over 0.1 eV. In 8 of those Psi4's total energies are the higher, as they would be if it stopped in a higher state. The median difference is 0.3 meV. ", "doubts": ["Some of these results are doubtful; see the notes after them."], "ionisation": {"vertical_ionisation_energy": {"eV": {"ωB97M-V": 6.79, "PBE0-D3(BJ)": 7.09, "r²SCAN-D4": 7.53, "B2GP-PLYP-D3(BJ)": 6.84, "CCSD(T)": 6.89}, "agreement": "They agree on its sign, and span 0.74 eV (11% of ωB97M-V's).", "of_which_eV": {"spin–orbit": 0.0}}, "adiabatic_ionisation_energy": {"eV": {"ωB97M-V": 6.24, "PBE0-D3(BJ)": 6.68, "r²SCAN-D4": 7.3, "B2GP-PLYP-D3(BJ)": 6.46, "CCSD(T)": 6.55}, "agreement": "They agree on its sign, and span 1.06 eV (17% of ωB97M-V's).", "of_which_eV": {"zero-point": -0.03, "spin–orbit": 0.0}}, "the_ion's_relaxation_from_the_neutral's_structure_in_ωB97M-V_eV": -0.52, "the_orbital_that_is_emptied_in_ωB97M-V": {"percent_on": {"Mn 3d": 73, "C 2p": 14, "O 2p": 12}, "rms_radius_Å": 1.5, "without_that_electron_it_is_a": "quintet"}}, "attachment": {"vertical_electron_affinity": {"eV": {"ωB97M-V": 0.87, "PBE0-D3(BJ)": 1.1, "r²SCAN-D4": 1.28, "B2GP-PLYP-D3(BJ)": 1.08, "CCSD(T)": 1.11}, "agreement": "They agree on its sign, and span 0.41 eV (47% of ωB97M-V's).", "of_which_eV": {"spin–orbit": 0.0}}, "adiabatic_electron_affinity": {"eV": {"ωB97M-V": 1.1, "PBE0-D3(BJ)": 1.35, "r²SCAN-D4": 1.67, "B2GP-PLYP-D3(BJ)": 0.64, "CCSD(T)": 1.32}, "agreement": "They agree on its sign, and span 1.03 eV (94% of ωB97M-V's).", "of_which_eV": {"zero-point": 0.0, "spin–orbit": 0.0}}, "anion's_vertical_detachment_energy": {"eV": {"ωB97M-V": 1.53, "PBE0-D3(BJ)": 1.72, "r²SCAN-D4": 1.93, "B2GP-PLYP-D3(BJ)": 0.81, "CCSD(T)": 1.58}, "agreement": "They agree on its sign, and span 1.12 eV (73% of ωB97M-V's).", "of_which_eV": {"spin–orbit": 0.0}}, "the_ion's_relaxation_from_the_neutral's_structure_in_ωB97M-V_eV": -0.23, "the_extra_electron's_orbital_in_the_relaxed_anion_in_ωB97M-V": {"percent_on": {"C 2p": 51, "O 2p": 25, "Mn 3d": 17, "beyond the free atoms' filled and partly filled shells": 6}, "rms_radius_Å": 1.9, "without_that_electron_it_is_a": "quartet"}}, "breaking": {"a_threshold_is": "The least energy that an electron has to bring, for two parts at rest in their lowest forms. An ion can appear later than that, since no barrier or rate of breaking is calculated, and attachment happens only at the molecule's resonances, which aren't calculated either. A negative threshold means that the step gives out energy. To break a bond into neutrals or an ion pair, an electron usually has to excite the molecule first, which can take several eV more than the energy given. Only the breaks that are listed were calculated, and another, such as one within a ligand or the loss of H2 or HX, may need less.", "breaks": [{"parts": [{"species": "Mn(CO)2", "name": "dicarbonylmanganese", "spins": {"Mn(CO)2": "quartet", "Mn(CO)2⁺": "quintet", "Mn(CO)2⁻": "triplet"}, "in_ωB97M-V_eV": {"adiabatic ionisation energy": 6.16, "adiabatic electron affinity": 0.71}}, {"species": "CO", "name": "carbon monoxide", "spins": {"CO": "singlet", "CO⁺": "doublet"}, "in_ωB97M-V_eV": {"adiabatic ionisation energy": 14.21}, "notes": ["No form of CO⁻ was found that holds its electron and lies less than 1 eV above CO, in ωB97X-D3(BJ) and without zero-point energy."]}], "thresholds": [{"bond dissociation energy at 0 K": "Mn(CO)3 → Mn(CO)2 + CO", "eV": {"ωB97M-V": 0.9, "PBE0-D3(BJ)": 0.95, "r²SCAN-D4": 1.12, "B2GP-PLYP-D3(BJ)": 0.71, "CCSD(T)": 0.96}, "agreement": "They agree on its sign, and span 0.41 eV (46% of ωB97M-V's).", "of_which_eV": {"zero-point": -0.06, "spin–orbit": 0.0}}, {"dissociative ionisation": "e⁻ + Mn(CO)3 → Mn(CO)2⁺ + CO + 2 e⁻", "eV": {"ωB97M-V": 7.05, "PBE0-D3(BJ)": 7.61, "r²SCAN-D4": 8.33, "B2GP-PLYP-D3(BJ)": 7.21, "CCSD(T)": 7.49}, "agreement": "They agree on its sign, and span 1.28 eV (18% of ωB97M-V's).", "of_which_eV": {"zero-point": -0.08, "spin–orbit": 0.0}, "dissociation_energy_of_Mn(CO)3⁺_into_these_in_ωB97M-V_eV": 0.81}, {"dissociative ionisation": "e⁻ + Mn(CO)3 → Mn(CO)2 + CO⁺ + 2 e⁻", "eV": {"ωB97M-V": 15.11, "PBE0-D3(BJ)": 14.93, "r²SCAN-D4": 14.95, "B2GP-PLYP-D3(BJ)": 14.73, "CCSD(T)": 14.96}, "agreement": "They agree on its sign, and span 0.38 eV (3% of ωB97M-V's).", "of_which_eV": {"zero-point": -0.06, "spin–orbit": 0.0}, "dissociation_energy_of_Mn(CO)3⁺_into_these_in_ωB97M-V_eV": 8.87}, {"dissociative attachment": "e⁻ + Mn(CO)3 → Mn(CO)2⁻ + CO", "eV": {"ωB97M-V": 0.19, "PBE0-D3(BJ)": 0.24, "r²SCAN-D4": 0.44, "B2GP-PLYP-D3(BJ)": 0.44, "CCSD(T)": 0.34}, "agreement": "They agree on its sign, and span 0.25 eV (132% of ωB97M-V's).", "of_which_eV": {"zero-point": -0.11, "spin–orbit": 0.0}, "dissociation_energy_of_Mn(CO)3⁻_into_these_in_ωB97M-V_eV": 1.28}, {"ion pair": "e⁻ + Mn(CO)3 → Mn(CO)2⁻ + CO⁺ + e⁻", "eV": {"ωB97M-V": 14.4, "PBE0-D3(BJ)": 14.22, "r²SCAN-D4": 14.27, "B2GP-PLYP-D3(BJ)": 14.46, "CCSD(T)": 14.34}, "agreement": "They agree on its sign, and span 0.24 eV (2% of ωB97M-V's).", "of_which_eV": {"zero-point": -0.1, "spin–orbit": 0.0}}]}], "notes": ["In ωB97M-V the lowest dissociative ionisation here is e⁻ + Mn(CO)3 → Mn(CO)2⁺ + CO + 2 e⁻, at 7.05 eV. It's the lowest in the other methods too."]}, "structures": [{"species": "Mn(CO)3", "spin": "quartet", "⟨S²⟩_in_ωB97M-V": 3.88, "spins_relaxed": ["doublet", "quartet"], "electronic_energies_of_other_low_spins_over_this_one_eV": {"doublet": {"ωB97M-V": 0.46, "PBE0-D3(BJ)": 0.49, "r²SCAN-D4": 0.26, "B2GP-PLYP-D3(BJ)": 0.5, "note": "This is a mixture of spins (⟨S²⟩ is 0.93 in ωB97M-V), so the pure doublet's gap may differ much."}}, "in_ωB97X-D3(BJ)": {"parts": [{"part": "Mn", "count": 1, "Hirshfeld_charge_e": 0.12, "Hirshfeld_spin": 2.95}, {"part": "CO", "count": 2, "distances_Å": {"Mn–C": 1.887}, "Hirshfeld_charge_e": -0.06, "Hirshfeld_spin": 0.03}, {"part": "CO", "count": 1, "distances_Å": {"Mn–C": 1.963}, "Hirshfeld_charge_e": 0.01, "Hirshfeld_spin": -0.01}], "angles_degrees": {"C–Mn–C": [100, 160]}, "zero_point_energy_eV": 0.624, "harmonic_wavenumbers_cm⁻¹": "36 78 82 245 297 334 362 407 420 466 493 528 2046 2094 2178", "atoms_Å": "Mn 0.000 0.000 0.000; C -0.088 0.682 -1.757; O -0.090 1.062 -2.833; C 1.620 -1.102 -0.126; O 2.558 -1.740 -0.194; C -0.465 -0.308 1.802; O -0.696 -0.532 2.897"}}, {"species": "Mn(CO)3⁺", "spin": "quintet", "⟨S²⟩_in_ωB97M-V": 6.08, "spins_relaxed": ["singlet", "triplet", "quintet"], "starts_relaxed": {"by the learned potential": 36, "by DFT": 13}, "in_ωB97X-D3(BJ)": {"parts": [{"part": "Mn", "count": 1, "Hirshfeld_charge_e": 0.43, "Hirshfeld_spin": 3.9}, {"part": "CO", "count": 1, "distances_Å": {"Mn–C": 2.089}, "Hirshfeld_charge_e": 0.16, "Hirshfeld_spin": 0.0}, {"part": "CO", "count": 2, "distances_Å": {"Mn–C": 2.083}, "Hirshfeld_charge_e": 0.21, "Hirshfeld_spin": 0.05}], "angles_degrees": {"C–Mn–C": [102, 156]}, "zero_point_energy_eV": 0.593, "harmonic_wavenumbers_cm⁻¹": "31 60 65 212 242 257 262 272 284 299 373 394 2250 2260 2307", "atoms_Å": "Mn 0.000 0.000 0.000; C -0.713 1.096 -1.629; O -1.095 1.682 -2.505; C 1.692 -0.909 -0.806; O 2.599 -1.393 -1.248; C -1.403 0.447 1.474; O -2.161 0.692 2.260"}}, {"species": "Mn(CO)3⁻", "spin": "triplet", "⟨S²⟩_in_ωB97M-V": 2.85, "spins_relaxed": ["singlet", "triplet", "quintet"], "electronic_energies_of_other_low_spins_over_this_one_eV": {"quintet": {"ωB97M-V": 0.09, "PBE0-D3(BJ)": 0.09, "r²SCAN-D4": 0.17, "B2GP-PLYP-D3(BJ)": 0.36}, "singlet": {"ωB97M-V": 0.29, "PBE0-D3(BJ)": 0.38, "r²SCAN-D4": 0.25, "B2GP-PLYP-D3(BJ)": -0.24, "note": "This is a mixture of spins (⟨S²⟩ is 1.50 in ωB97M-V), so the pure singlet's gap may differ much."}}, "starts_relaxed": {"by the learned potential": 48, "by DFT": 19}, "in_ωB97X-D3(BJ)": {"parts": [{"part": "Mn", "count": 1, "Hirshfeld_charge_e": -0.12, "Hirshfeld_spin": 2.54}, {"part": "CO", "count": 1, "distances_Å": {"Mn–C": 1.833}, "Hirshfeld_charge_e": -0.32, "Hirshfeld_spin": -0.4}, {"part": "CO", "count": 2, "distances_Å": {"Mn–C": 1.838}, "Hirshfeld_charge_e": -0.28, "Hirshfeld_spin": -0.07}], "angles_degrees": {"C–Mn–C": [91, 178]}, "zero_point_energy_eV": 0.623, "harmonic_wavenumbers_cm⁻¹": "63 66 82 335 353 395 405 454 522 524 548 605 1810 1876 2004", "atoms_Å": "Mn 0.000 0.000 0.000; C -0.499 1.214 -1.279; O -0.820 1.992 -2.097; C 1.363 -0.613 -1.070; O 2.179 -0.897 -1.851; C -1.347 0.579 1.108; O -2.237 1.047 1.697"}}], "notes_on_the_results": {"doubts": ["ωB97M-V is 0.44 eV from CCSD(T) for e⁻ + Mn(CO)3 → Mn(CO)2⁺ + CO + 2 e⁻, so the main value is unsure.", "CCSD(T) is unsure, since its triples move it by 0.84 eV for e⁻ + Mn(CO)3 → Mn(CO)2⁺ + CO + 2 e⁻ (and over 0.6 eV for the adiabatic ionisation energy).", "The double hybrid lies 0.71 eV outside the other functionals' range for the anion's vertical detachment energy. Either side may be wrong, as where one determinant describes a species badly.", "In the reference determinant of CCSD(T), Mn(CO)3 is a mixture of spins (⟨S²⟩ is 4.18, against 3.75 for a pure quartet), which makes CCSD(T) and B2GP-PLYP-D3(BJ) less sure.", "The quintet of Mn(CO)3⁻ lies too close to its triplet to be sure of its spin.", "The methods disagree on the spin of Mn(CO)3⁻: the singlet is lower in B2GP-PLYP-D3(BJ), by up to 0.24 eV. The relaxed Mn(CO)3⁻ is taken as the triplet in every method.", "In ωB97M-V, Mn(CO)3⁻ is a mixture of spins (⟨S²⟩ is 2.85, against 2.00 for a pure triplet), and no energy is corrected for that.", "In the reference determinant of CCSD(T), Mn(CO)2 is a mixture of spins (⟨S²⟩ is 4.17, against 3.75 for a pure quartet), which makes CCSD(T) and B2GP-PLYP-D3(BJ) less sure.", "The methods disagree on the spin of Mn(CO)2⁻: the quintet is lower in ωB97M-V, by up to 0.03 eV. The relaxed Mn(CO)2⁻ is taken as the triplet in every method.", "In ωB97M-V, Mn(CO)2⁻ is a mixture of spins (⟨S²⟩ is 3.42, against 2.00 for a pure triplet), and no energy is corrected for that.", "In the reference determinant of B2GP-PLYP-D3(BJ), Mn(CO)3⁻ at the neutral's structure is a mixture of spins (⟨S²⟩ is 6.69, against 6.00 for a pure quintet), which makes B2GP-PLYP-D3(BJ) less sure.", "In the reference determinant of CCSD(T), Mn(CO)3 at the anion's structure is a mixture of spins (⟨S²⟩ is 4.08, against 3.75 for a pure quartet), which makes CCSD(T) and B2GP-PLYP-D3(BJ) less sure.", "In B2GP-PLYP-D3(BJ) the vertical affinity is above the adiabatic one, by up to 0.44 eV in electronic energy, which a method's own lowest structures and states couldn't give. These are single points on ωB97X-D3(BJ)'s, so at least one of the two values is poor there."]}, "run_times": ["ωB97X-D3(BJ) relaxations of a neutral species, with its vibrations, and its single points in four functionals and with spin–orbit coupling, and its ions at that structure, its Hartree–Fock orbitals and its dipole in small fields, in PySCF (7 atoms): 1,065 s on 8 vCPUs (AMD EPYC).", "CCSD(T) in a quadruple-zeta basis, in PySCF, 12 runs (5 to 7 atoms): 380 to 3,728 s each on 16 vCPUs (AMD EPYC, Intel Xeon).", "search over the ions' shapes, conformers and spins, with the learned potential OrbMol-v2, 2 runs (5 to 7 atoms): 36 to 45 s each on 4 vCPUs (AMD EPYC).", "ωB97X-D3(BJ) relaxations of a cation, with its vibrations, and its single points in four functionals and with spin–orbit coupling, in PySCF (7 atoms): 1,126 s on 8 vCPUs (AMD EPYC).", "ωB97X-D3(BJ) relaxations of an anion, with its vibrations, and its single points in four functionals and with spin–orbit coupling, in PySCF (7 atoms): 2,349 s on 8 vCPUs (AMD EPYC).", "search over shapes, conformers and spins, with the learned potential OrbMol-v2 (5 atoms): 15 s on 4 vCPUs (AMD EPYC).", "ωB97X-D3(BJ) relaxations of a neutral species, with its vibrations, and its single points in four functionals and with spin–orbit coupling, and its ions at that structure, its Hartree–Fock orbitals and its dipole in small fields, in PySCF, 2 runs (2 to 5 atoms): 21 to 963 s each on 4 vCPUs (AMD EPYC).", "ωB97X-D3(BJ) relaxations of a cation, with its vibrations, and its single points in four functionals and with spin–orbit coupling, in PySCF, 2 runs (2 to 5 atoms): 26 to 557 s each on 4 vCPUs (AMD EPYC).", "ωB97X-D3(BJ) relaxations of an anion, with its vibrations, and its single points in four functionals and with spin–orbit coupling, in PySCF (5 atoms): 1,528 s on 4 vCPUs (AMD EPYC).", "CCSD(T) in a quadruple-zeta basis, in PySCF, 2 runs (2 atoms): 7 to 11 s each on 4 vCPUs (AMD EPYC).", "ωB97X-D3(BJ) relaxations of an anion, in PySCF (2 atoms): 14 s on 4 vCPUs (AMD EPYC)."]}